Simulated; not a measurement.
{"formula": "Sr2CrO4", "space_group": "Pna2_1", "property": "relaxed structure and formation energy", "method": {"name": "r²SCAN+U (U = 1 eV on Cr)", "program": "dft", "known_error": "On oxides and halides with a U in our tests, it missed measured formation enthalpies by 0.03 eV per atom and volumes by 1% on average. Its competing phases and elements may have used any of our builds. Put on one zero, their energies agreed within 0.13 meV per atom in nine of ten, but about one magnetic run in fifty ended in another state."}, "notes": ["The hull is built from a list of measured and predicted phases of these elements, in the same method. Most of those were relaxed by a learned potential and then loosely by DFT, which in a few left the potential's cell as it was.", "The energies of the metals with a U, and of O₂, F₂ and Cl₂, each have a shift that is fitted to measured formation enthalpies.", "A label such as Sr1 counts that element's sites, in the structure's order.", "A crystal with this formula and space group has been made, but this one began from another, predicted structure, and needn't have the same arrangement of atoms.", "The formation energy is relative to fcc Sr (ferromagnetic in r²SCAN, unlike the real metal; the moments lower that metal by about 8 meV per Sr atom), Cr's fitted energy and O₂'s fitted energy.", "In our tests on oxides, the gap in r²SCAN with a U missed measured ones by 0.5 eV on average, and was about as often too wide as too narrow.", "r²SCAN+U can choose the wrong magnetic order, or give one to a crystal that really has none."], "caution": "Some of these results are doubtful; see the notes after them.", "structure": {"cell": {"a": 7.198, "b": 10.023, "c": 5.773}, "sites": [["Sr", "4a", -0.01, 0.1996, 0.0116], ["Sr", "4a", 0.1553, 0.4284, 0.5], ["Cr", "4a", 0.2012, 0.0854, 0.4934], ["O", "4a", 0.0243, 0.9532, 0.8967], ["O", "4a", 0.1595, 0.4405, 0.0399], ["O", "4a", 0.2005, 0.6489, 0.7337], ["O", "4a", 0.2604, 0.7103, 0.2045]], "relaxed_in": "r²SCAN+U (U = 1 eV on Cr)", "before_relaxation": {"source": "a guess, made by putting other elements into another crystal's structure, and relaxing or resizing it with learned potentials", "space_group": "Pna2_1", "cell": {"a": 7.197, "b": 10.133, "c": 5.736}, "sites": [["Sr", "4a", 0.0009, 0.1967, 0], ["Sr", "4a", 0.1428, 0.4394, 0.4816], ["Cr", "4a", 0.2115, 0.0805, 0.4918], ["O", "4a", 0.0282, 0.9341, 0.9569], ["O", "4a", 0.1755, 0.4221, 0.0061], ["O", "4a", 0.187, 0.6503, 0.7407], ["O", "4a", 0.204, 0.6622, 0.2421]]}}, "values": {"formation_energy_eV_per_atom": -2.785, "energy_above_hull_meV_per_atom": 15, "band_gap_eV": 2.02, "gap_is_direct": false, "least_direct_gap_eV": 2.06, "density_g_per_cm3": 4.64, "volume_Å3_per_atom": 14.87, "magnetic_order": "ferromagnetic", "kind_of_order_is_decided_in_this_method": false, "net_moment_μB_per_formula_unit": 2.0, "dimensions_of_bonding": 3, "is_polar": true, "nearest_neighbours_Å": {"Cr–O": 1.76, "Sr–O": 2.4}, "neighbours": {"Sr1": "8 O at 2.41 to 2.77 Å", "Sr2": "7 O (5 at 2.40 to 2.66 and 2 at 3.09 to 3.12 Å) [2 more O at 3.36 to 3.39 Å]", "Cr": "4 O (1 at 1.76, 1 at 1.77 and 2 at 1.78 Å) [CrO₄, with angles of 100 to 121°]", "O1 and O4": "1 Cr at 1.76 to 1.77 Å and 3 Sr at 2.40 to 2.70 Å", "O2": "1 Cr at 1.78 Å and 5 Sr (4 at 2.63 to 2.77 and 1 at 3.12 Å)", "O3": "1 Cr at 1.78 Å and 4 Sr (3 at 2.41 to 2.62 and 1 at 3.09 Å)"}, "shortest_distances_of_other_pairs_Å": {"Sr–Cr": 3.17, "Sr–Sr": 3.73}, "lowest_mixture_of_other_formulas": [{"formula": "Sr9Cr5O18", "space_group": "Cmc2_1", "share_of_atoms": 0.653, "formation_energy_eV_per_atom": -2.804, "structure_is_from": "the Materials Project"}, {"formula": "Sr3Cr2O8", "space_group": "C2", "share_of_atoms": 0.265, "formation_energy_eV_per_atom": -2.668, "structure_is_from": "the Materials Project"}, {"formula": "SrO", "space_group": "Fm-3m", "share_of_atoms": 0.082, "formation_energy_eV_per_atom": -3.05, "structure_is_from": "the Materials Project"}], "energy_above_that_mixture_meV_per_atom": 2}, "measured": ["Measured on Sr2CrO4 (I4/mmm): band gap 0.3 eV (film, in-plane optical conductivity)."], "notes_on_the_results": {"notes": ["DFT reaches this structure both by itself and after a learned potential has taken the relaxation's first steps. No distortion of lower symmetry was looked for, except any that an order of spins or orbitals brings, so the crystal may be unstable against one.", "The crystal's relaxation moved far from the starting structure.", "Through its 8 O, Sr1 shares faces with 2 Sr, edges with 6 Sr and 2 Cr, and corners with 4 Sr and 4 Cr. Through its 7 O, Sr2 shares faces with 2 Sr, edges with 6 Sr and 2 Cr, and corners with 4 Sr and 3 Cr. Through its 4 O, Cr shares edges with 4 Sr, and corners with 7 Sr.", "The crystal lies 15 meV per atom above another structure of this formula, a measured one (COD 1539958) in space group Pna2_1 too but with its atoms arranged differently. That structure has a formation energy of −2.801 eV per atom and 14.7 Å³ per atom, and is listed with 56 atoms in its primitive cell. On its own mesh of k-points, that structure's gap is 2.0 eV in r²SCAN+U (a full calculation may find another magnetic order, and a gap that differs by about 1 eV).", "The magnetic order is undecided, since the lowest states are too close to rank with confidence.", "The gap depends on the order: in r²SCAN+U and on the same k-points, another state, with opposed spins and no net moment, has a gap that is 0.09 eV wider.", "Occupations of the d shells' natural orbitals, out of 1 for each spin, with U = 1 eV on Cr: Cr, majority 0.97 × 2, 0.38, 0.37, 0.35 and minority 0.31 × 2, 0.30, 0.20, 0.19.", "The electrons with a U may settle in several states, and this is the lowest that a search found in this cell.", "The band gap is indirect, from Γ to the zone-boundary point k = (0, 0.5, 0.5). Both edges of the gap belong to the majority spin. The least direct gap within one spin lies at a point near k = (0, 0, 0.28). Here k is in the reciprocal axes of the conventional cell."]}, "run_times": {"relaxation_and_ground_state": ["The learned potential PET-OMat, first guess at the structure, which DFT may not use (28 atoms): 23 s on 4 vCPUs (AMD EPYC).", "r²SCAN+U single point, 10 runs (28 atoms): from 28 s (24 k-points, light settings) to 86 s (24 k-points, spin-polarised) on 4 vCPUs (Intel Xeon), summing to 10 min.", "r²SCAN+U single point, 18 runs (spin-polarised): from 12 s (28 atoms, 24 k-points, light settings) to 5.9 min (112 atoms, 24 k-points) on 16 vCPUs (Intel Xeon), summing to 21 min.", "r²SCAN+U search for the lowest filling of the orbitals, 3 runs (28 atoms, 8 k-points, spin-polarised, light settings): 41 s to 3.5 min each on 4 vCPUs (Intel Xeon), summing to 4.9 min.", "r²SCAN+U relaxation, 2 runs (28 atoms, spin-polarised, 8 steps): 39 s (18 k-points) and 87 s (24 k-points) on 16 vCPUs (Intel Xeon).", "r²SCAN+U single point with band energies, 3 runs (28 atoms, 96 k-points, spin-polarised): from 64 s (bands at 17 k-points) to 1.8 min (bands at 32 k-points) on 16 vCPUs (Intel Xeon), summing to 4.5 min.", "Together these used 8.3 vCPU-hours."]}}